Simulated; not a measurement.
{"formula": "Sn6SeS5", "space_group": "C2/m", "property": "orbital make-up of the electronic states", "method": {"name": "r²SCAN+rVV10, with Löwdin's projections of the states", "program": "our DFT code", "known_error": "In our tests on 61 crystals, our DFT code and VASP agreed within 0.05 eV on a centre and 1 point on a share nine times in ten, but another choice of orbitals often changes a share by 10 to 60% of itself, and typically moves a centre by 0.1 eV, or by 0.3 for an early metal's d and 0.7 for a metal's p."}, "notes": ["Our DFT code projects the states on free atoms' orbitals, made orthogonal by Löwdin's method, and our own script averages over energy, so counts and shares are approximate.", "A shell's centre is the mean energy of the middle 80% of its filled states, over all its element's atoms, and its marks are the means around their 10% and 90% points. Its count includes its share of the bonds, so a formally empty shell has one too.", "Energies are from the Fermi level, and states are counted down to −17 eV. A shell may have gaps between its marks, so its centre is a mean and needn't be a level. Weight in a distant band can pull a mark far out, and the centre too.", "Densities of states are of both spins, and are converged to about 5%, except beside narrow peaks and in dips. Those at the Fermi level are averaged over about 0.1 eV, so beside a steep edge they take in its tail.", "The rest of the states lies in shells that aren't named, such as most elements' outer s, or in no orbital, as between the atoms.", "These states are calculated without spin–orbit coupling, which would split Se 4p and Sn 5p.", "The remaining notes are on the crystal's structure and ground state.", "The ground state's two gaps alone don't show whether spin–orbit coupling has inverted the bands."], "caution": "The crystal's structure or ground state is in some doubt; see the notes after the results.", "values": {"filled_shells": {"Sn 5s": {"electrons_per_atom": 1.9, "centre_eV": -6.33, "lower_mark_eV": -9.6, "upper_mark_eV": -1.3}, "Sn 5p": {"electrons_per_atom": 1.7, "centre_eV": null, "lower_mark_eV": null, "upper_mark_eV": -1.7}, "Se 4p": {"electrons_per_atom": 4.5, "centre_eV": -3.87, "lower_mark_eV": -7.4, "upper_mark_eV": -1.5}, "S 3p": {"electrons_per_atom": 4.6, "centre_eV": -4.03, "lower_mark_eV": -7.4, "upper_mark_eV": -1.6}}, "states_at_the_fermi_level_per_eV_per_atom": 0.002, "mean_states_per_eV_per_atom_in_ranges_from_the_fermi_level": {"−1.5 to 0 eV": 0.29, "−0.3 to 0 eV": 0.027, "0 to 0.3 eV": 0.032, "0 to 1.5 eV": 0.33}, "shares_at_the_fermi_level_percent": {"Sn 5p": 51, "S 3p": 16, "Sn 5s": 13, "Se 4p": 3, "the rest": 16}, "states_at_the_fermi_level_per_eV_per_atom_of_its_element": {"Sn 5s": 0.001, "Sn 5p": 0.002, "Se 4p": 0.001, "S 3p": 0.001}}, "structure": {"cell": {"a": 7.109, "b": 12.351, "c": 7.121, "beta": 109.59}, "sites": [["Sn", "4i", 0.2536, 0, 0.7425], ["Sn", "8j", 0.2457, 0.3301, 0.7487], ["Se", "2a", 0, 0, 0], ["S", "2d", 0, 0.5, 0.5], ["S", "4g", 0, 0.3302, 0], ["S", "4h", 0, 0.1619, 0.5]], "relaxed_in": "r²SCAN+rVV10", "starting_structure": "a calculated one from the Alexandria database"}, "ground_state": {"method": "r²SCAN+rVV10", "program": "our DFT code", "energy_above_hull_meV_per_atom": 86, "magnetic_order": "none"}, "notes_on_the_results": {"notes": ["Part of Sn 5p lies far down, among the s bands, which pull its lower mark down to −14.0 eV, and can pull its centre too, which comes out at −5.33 eV, so neither is given as a value.", "Within 1.5 eV of the Fermi level the density of states, per eV and atom and averaged over about 0.1 eV, is highest (0.71) at the upper end of that range. Within 1.5 eV of the Fermi level it is lowest (0.002) at the Fermi level.", "The remaining notes are on the crystal's structure and ground state.", "The ground state's bands, in r²SCAN+rVV10, touch or overlap only slightly, and that functional can close a real gap."]}, "run_times": {"this_property": ["Our DFT code, r²SCAN+rVV10 single point with density of states (12 atoms, 5×5×5 k-mesh, 1,210-point k-mesh for the density of states): 48 s on 16 vCPUs (AMD EPYC)."]}}